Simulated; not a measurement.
{"formula": "C16H12BrN", "space_group": "C2", "property": "electric field gradients and quadrupole couplings", "method": {"name": "r²SCAN+rVV10", "program": "dft", "known_error": "In our tests on 74 crystals, 83 quadrupole couplings of various elements lay typically 10% from the measured ones, and within 25% four times in five, though small ones can be far off."}, "notes": ["The gradients are for atoms at rest. Vzz is the tensor's principal value of largest size. A coupling is the size of eQVzz/h, for the isotope's tabulated quadrupole moment Q (Stone, IAEA, INDC(NDS)-0833, 2021). A site's number counts its element's sites in the structure's order.", "Our tests had no ²H, and no ¹⁴N in a molecule. Where water or a CH₃, NH₃ or NH₄ group turns, a measured coupling is an average, and can be far smaller.", "The remaining notes are on the crystal's structure and ground state.", "In a crystal of molecules, the gap in r²SCAN+rVV10 was typically 35 to 45% narrower than by G₀W₀ in our tests."], "caution": "Some of these results are doubtful; see the notes after them.", "values": {"sites": {"C1": {"Vzz_1e21_V_per_m2": 3.05, "asymmetry": 0.09}, "C2": {"Vzz_1e21_V_per_m2": 3.09, "asymmetry": 0.11}, "C3": {"Vzz_1e21_V_per_m2": 3.11, "asymmetry": 0.06}, "C4": {"Vzz_1e21_V_per_m2": 2.85, "asymmetry": 0.14}, "C5": {"Vzz_1e21_V_per_m2": 2.76, "asymmetry": 0.22}, "C6": {"Vzz_1e21_V_per_m2": -2.14, "asymmetry": 0.93}, "C7": {"Vzz_1e21_V_per_m2": -3.76, "asymmetry": 0.04}, "C8": {"Vzz_1e21_V_per_m2": -2.34, "asymmetry": 0.91}, "C9": {"Vzz_1e21_V_per_m2": 1.94, "asymmetry": 0.7}, "C10": {"Vzz_1e21_V_per_m2": -3.48, "asymmetry": 0.54}, "C11": {"Vzz_1e21_V_per_m2": 2.44, "asymmetry": 0.24}, "C12": {"Vzz_1e21_V_per_m2": 2.22, "asymmetry": 0.15}, "C13": {"Vzz_1e21_V_per_m2": 2.31, "asymmetry": 0.19}, "C14": {"Vzz_1e21_V_per_m2": 2.61, "asymmetry": 0.1}, "C15": {"Vzz_1e21_V_per_m2": 2.99, "asymmetry": 0.12}, "C16": {"Vzz_1e21_V_per_m2": 2.56, "asymmetry": 0.48}, "H1": {"Vzz_1e21_V_per_m2": 2.87, "asymmetry": 0.06, "isotope": "2H", "quadrupole_coupling_size_MHz": 0.198, "highest_NQR_line_MHz": 0.151}, "H2": {"Vzz_1e21_V_per_m2": 2.84, "asymmetry": 0.06, "isotope": "2H", "quadrupole_coupling_size_MHz": 0.196, "highest_NQR_line_MHz": 0.15}, "H3": {"Vzz_1e21_V_per_m2": 2.88, "asymmetry": 0.06, "isotope": "2H", "quadrupole_coupling_size_MHz": 0.199, "highest_NQR_line_MHz": 0.152}, "H4": {"Vzz_1e21_V_per_m2": 2.82, "asymmetry": 0.07, "isotope": "2H", "quadrupole_coupling_size_MHz": 0.195, "highest_NQR_line_MHz": 0.149}, "H5": {"Vzz_1e21_V_per_m2": 2.85, "asymmetry": 0.08, "isotope": "2H", "quadrupole_coupling_size_MHz": 0.197, "highest_NQR_line_MHz": 0.151}, "H6": {"Vzz_1e21_V_per_m2": 2.75, "asymmetry": 0.05, "isotope": "2H", "quadrupole_coupling_size_MHz": 0.19, "highest_NQR_line_MHz": 0.144}, "H7": {"Vzz_1e21_V_per_m2": 2.86, "asymmetry": 0.05, "isotope": "2H", "quadrupole_coupling_size_MHz": 0.197, "highest_NQR_line_MHz": 0.151}, "H8": {"Vzz_1e21_V_per_m2": 2.85, "asymmetry": 0.07, "isotope": "2H", "quadrupole_coupling_size_MHz": 0.197, "highest_NQR_line_MHz": 0.151}, "H9": {"Vzz_1e21_V_per_m2": 2.84, "asymmetry": 0.08, "isotope": "2H", "quadrupole_coupling_size_MHz": 0.196, "highest_NQR_line_MHz": 0.151}, "H10": {"Vzz_1e21_V_per_m2": 2.88, "asymmetry": 0.08, "isotope": "2H", "quadrupole_coupling_size_MHz": 0.199, "highest_NQR_line_MHz": 0.153}, "H11": {"Vzz_1e21_V_per_m2": 2.82, "asymmetry": 0.09, "isotope": "2H", "quadrupole_coupling_size_MHz": 0.195, "highest_NQR_line_MHz": 0.15}, "H12": {"Vzz_1e21_V_per_m2": 2.87, "asymmetry": 0.05, "isotope": "2H", "quadrupole_coupling_size_MHz": 0.199, "highest_NQR_line_MHz": 0.152}, "N": {"Vzz_1e21_V_per_m2": -7.57, "asymmetry": 0.23, "isotope": "14N", "quadrupole_coupling_size_MHz": 3.74, "highest_NQR_line_MHz": 3.02}, "Br": {"Vzz_1e21_V_per_m2": 74.2, "asymmetry": 0.06, "Vzz_axis": "towards a neighbouring C", "isotope": "79Br", "quadrupole_coupling_size_MHz": 554, "highest_NQR_line_MHz": 277}}}, "structure": {"cell": {"a": 17.552, "b": 6.616, "c": 10.79, "beta": 99.97}, "sites": [["C", "4c", 0.0056, 0, 0.2526], ["C", "4c", 0.0075, 0.345, 0.8182], ["C", "4c", 0.0227, 0.1523, 0.1729], ["C", "4c", 0.0412, 0.0398, 0.6585], ["C", "4c", 0.0548, 0.3846, 0.7306], ["C", "4c", 0.0719, 0.2328, 0.6495], ["C", "4c", 0.1094, 0.4825, 0.5028], ["C", "4c", 0.122, 0.2844, 0.5553], ["C", "4c", 0.152, 0.1293, 0.4727], ["C", "4c", 0.1744, 0.6274, 0.1047], ["C", "4c", 0.1884, 0.426, 0.0803], ["C", "4c", 0.2071, 0.7197, 0.2165], ["C", "4c", 0.2094, 0.2176, 0.5758], ["C", "4c", 0.2288, 0.9073, 0.7155], ["C", "4c", 0.237, 0.3172, 0.172], ["C", "4c", 0.2434, 0.1101, 0.6924], ["H", "4c", 0.0061, 0.4652, 0.1208], ["H", "4c", 0.0303, 0.8503, 0.2486], ["H", "4c", 0.0597, 0.1214, 0.1047], ["H", "4c", 0.0518, 0.9206, 0.5947], ["H", "4c", 0.0777, 0.5359, 0.7238], ["H", "4c", 0.132, 0.9759, 0.4806], ["H", "4c", 0.1547, 0.1773, 0.3777], ["H", "4c", 0.1621, 0.3557, -0.0075], ["H", "4c", 0.1911, 0.8189, 0.6458], ["H", "4c", 0.1937, 0.8759, 0.2341], ["H", "4c", 0.2463, 0.3346, 0.5481], ["H", "4c", 0.2491, 0.1602, 0.154], ["N", "4c", 0.0999, 0.6438, 0.4616], ["Br", "4c", 0.1082, 0.7832, 0.9828]], "relaxed_in": "r²SCAN+rVV10", "starting_structure": "a measured one from the Crystallography Open Database"}, "ground_state": {"method": "r²SCAN+rVV10", "program": "dft", "energy_above_hull_meV_per_atom": 270, "magnetic_order": "none"}, "notes_on_the_results": {"notes": ["Among the atoms of Br, Vzz lies along 2 different directions.", "By Löwdin's projections, Br's p orbital along the axis of Vzz holds 1.19 electrons, and the two across it 1.94 each on average. These counts move charge from anions to cations, so they compare only between sites with like neighbours, and to about 0.03 electron. In our tests such counts followed large changes of a gradient, but not always those of about 10%.", "Where the asymmetry is near 1, Vzz's sign and axis say little."]}, "run_times": {"this_property": ["r²SCAN+rVV10 single point with electric field gradients (60 atoms, 72 k-points): 29 s on 16 vCPUs (AMD EPYC).", "r²SCAN+rVV10 single point (60 atoms, 72 k-points): 44 s on 16 vCPUs (AMD EPYC).", "Together these used 19 vCPU-minutes."]}}